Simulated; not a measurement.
{"film": "amorphous In–Ga oxide (In:Ga = 3:1)", "defect": "an oxygen vacancy", "series": "Oxygen vacancies in amorphous In–Ga oxide (In:Ga = 3:1), from site to site", "method": "Plane-wave PAW DFT in our DFT code, at the one k-point (¼, ¼, ¼) and at the film's own fixed lattice. r²SCAN found the structures, with the middle of a smooth cutoff at 330 eV in the searches and then at 540 eV. HSE06, DD-PBE0 and HISS are single points at those structures, at 510 eV. DD-PBE0 has 1/ε∞ = 0.255 of exact exchange, by the film's calculated ε∞, and HISS is a double range-separated hybrid. An even number of electrons was relaxed without spin, and then tested for a lower magnetic state in r²SCAN, but in the hybrids only at saddles with a narrow gap. \"HSE06, relaxed\" is no single point, but has each structure converged again in HSE06. At each charge DFT relaxed starting structures about the site, and for a full shell that stayed there a learned potential proposed more. The lowest form at the site was taken, which needn't be the lowest in the cell. Where hops were searched, it then settled, step by step, into any lower minimum that it reaches with its electrons kept, either over less than 0.2 eV or, if that minimum is no hop away, by a way no higher than its lowest hop. Values are for the settled form unless they say otherwise. A vacancy lies at that O site of the perfect film which is left over when all O are matched to those by the least movement, so it can move while trapped electrons stay on some of the same metals. An ionised one often settles at another site, and its main level then includes that move. Annealing, which wasn't done, would let an ionised one find lower sites and the glass close up further about it, and so raise its levels. A formation energy has the Fermi level at the conduction edge, counts O from ½O₂ and H from ½H₂ at rest, and has Kumagai and Oba's correction for a charge's images. A level (q/q′) is the Fermi level at which those charges tie. Levels are counted from the same method's conduction edge in the perfect cell, with its atoms at rest, so a negative one is in the gap and a positive one in the band. That edge is at Γ, from a 2×2×2 mesh. Electrons that spread over more than a quarter of the atoms are the band's, and give no value. Atoms' shares and charges, lengths and harmonic wavenumbers are r²SCAN's. A free energy adds the ideal gas and three modes for each atom that comes or goes, and no other change in the film's vibrations or edges. To see whether the glass itself had relaxed, each full shell's form was undone, with any missing O put back in the best of up to 25 holes. A form one hop away wasn't, and may include such a gain. It's the end of one of the lowest few hops, and others may end lower. In, Ga and Zn count as bonded to O within 2.65, 2.35 and 2.5 Å, and to H within 2.45, 2.2 and 2.25. A bond to O is broken or made if it passes that by 0.15 Å on both sides. Coordinates are in Å from the O, the vacant site, the H or the middle of two H.", "film's_making": "The film is modelled by 8 cubic, periodic and stoichiometric cells of 180 atoms, with no surface and no hydrogen of their own. A learned potential cooled each from a melt, at 10 K/ps from 1,900 to 700 K, at no pressure. r²SCAN relaxed the cells to zero pressure, though a cube keeps a shear stress of about 1 GPa, and aged them: it put a vacancy (neutral, and +2) or a proton at each O, or a hydride beside each metal atom, relaxed, undid that and relaxed again, and kept any form that was over 0.04 eV lower with no O–O or metal–metal bond. A wider search can still find lower ones. A sputtered or ALD film isn't made so, and its structure may differ.", "known_errors": "At 34 sites r²SCAN's search was repeated with twice the effort and another seed. Of their 60 forms, 49 kept their energy within 0.05 eV. Seven came out lower, by up to 0.4 eV (about 30% of r²SCAN's gap), and four higher, by up to 0.75. Forms in five compositions were relaxed again in cells eight times as large, in r²SCAN at the lower cutoff and with no new search. Some bare vacancies then gave their electrons to the band, and fell by 0.4 to 1.5 eV (30% of r²SCAN's gap or more), so the small cell can hold forms that a film wouldn't. They were all three neutral ones whose filled level lay within 0.3 eV of the conduction edge, three of 13 from there to 0.7, and seven of nine at +1 within 0.6, but none of 13 deeper forms. With electrons kept at the defect, 39 levels moved by 0.05 eV (root mean square; 4% of that gap), and 81 formation energies by 0.06, but 20 others, in which more than five atoms move over 0.5 Å, by 0.18 (15%). At the same structures, 16 r²SCAN levels differed in VASP by 0.04 eV, and 40 formation energies by 0.07 (root mean squares; 3 and 5% of the gap). From each method's conduction edge, 29 levels lay on average 0.57 eV higher in r²SCAN than in the RPA with G₀W₀'s edge, and 0.40 higher in HSE06 (19 and 14% of G₀W₀'s gap). DD-PBE0's and HISS's differed from the RPA's by 2 and 5% of it (root mean squares), though their gaps are 17% wider. Where the ionised vacancy barely stays at its site, how far it settles depends on the search. ", "lab_check": "We found no measured thermodynamic level or formation energy of this defect in an amorphous film, so those and their trends with composition are unchecked. In crystalline ZnO, each method makes the vacancy deep, with no stable +1 charge, as is observed. Its filled level's depth there was 32% (1.0 eV) less than its absorption peak's energy in HSE06, which misses our bar of 0.8 eV, and 9 to 11% less in DD-PBE0 and HISS. With no bar set, 53 neutral vacancies' filled levels in amorphous InGaZnO₄ were compared with the mean optical depths of states in two sorts of transistor, which were put down to vacancies only by comparison with DFT. On average HSE06's were 17 and 31% too shallow, DD-PBE0's 36 and 13% too deep, and HISS's within 15%. HSE06's gap of amorphous InGaZnO₄ is 21% under measured ones, and DD-PBE0's and HISS's are 8 to 9% over.", "cell": {"atoms": "In54 Ga18 O108", "side_Å": 13.26, "film's_density_g/cm³": 6.51}, "site": "cell 7, site 99 (In3), an O that was chosen at random, apart from its cell's others", "that_O_in_the_perfect_film": {"its_metals_(and_how_many_O_each_has)": "In at 2.05 Å (5 O), In at 2.06 Å (5 O), In at 2.10 Å (6 O)", "Bader_charge_e": -1.25, "electron's_potential_energy_over_the_mean_at_O_eV": 0.34, "atoms_within_3.5_Å_xyz": "O 0.00 0.00 0.00; In 1.90 -0.65 0.40; In -1.65 -1.13 -0.46; In 0.29 1.51 -1.42; O -1.82 0.54 -1.88; O 2.44 0.97 -0.85; O 1.65 -0.28 2.47; O -0.69 -2.09 -2.13; O 1.67 -2.76 -0.32; O -1.34 -2.98 0.63; O 0.94 3.31 -0.38"}, "cell's_gap_eV": {"r²SCAN": 1.27, "HSE06": 2.28, "DD-PBE0": 3.02, "HISS": 3.25, "HSE06, relaxed": 2.34}, "calculated_static_permittivity_in_the_correction": 15.0, "charges": [{"charge": "+2", "starting_structures": "28", "film's_change": {"furthest_move": "In by 1.05 Å", "move_over_0.5_Å": "3 In and 5 O", "bonds_broken": "6 In–O and 1 Ga–O", "bonds_made": "5 In–O"}, "atoms_within_3.5_Å_xyz": "O 1.77 0.74 -0.52; In 1.84 -0.99 0.53; O -1.66 0.55 -1.37; In 0.16 1.59 -1.65; In -1.91 -1.38 -0.62; O 1.41 -0.28 2.41; O -0.69 -2.12 -2.19; O 1.40 -2.83 -0.36; O -1.39 -2.82 0.75; O 0.85 3.28 -0.44", "formation_energy_eV": {"r²SCAN": 2.68, "HSE06": 2.68, "DD-PBE0": 3.35, "HISS": 3.72}, "of_which_the_images'_correction_in_r²SCAN_eV": 0.36, "a_lower_form_one_hop_away": {"hop": "the vacancy moves", "barrier_in_r²SCAN_eV": 0.63, "formation_energy_eV": {"r²SCAN": 2.1, "HSE06": 2.02, "DD-PBE0": 2.68, "HISS": 2.93}}}, {"charge": "+1", "starting_structures": "3, of which 3 gave electrons to the conduction band", "no_form": "r²SCAN found none here, and the hybrids weren't tried."}, {"charge": "0", "starting_structures": "27", "trapped_electrons": {"of_the_highest_filled_level": "In with 4 O has 21% (and gains 0.66 e), In with 4 O has 14% (and gains 0.44 e)", "closest_of_those_metals": "In–In at 2.94 Å, against 3.68 in the perfect film"}, "film's_change": {"furthest_move": "In by 0.53 Å", "move_over_0.5_Å": "1 In", "bonds_broken": "1 In–O"}, "atoms_within_3.5_Å_xyz": "In -1.26 -0.99 -0.14; In 1.62 -0.74 0.43; In 0.31 1.61 -1.55; O -1.61 0.61 -1.69; O 2.15 0.94 -0.67; O 1.56 -0.28 2.49; O -0.70 -2.07 -2.02; O 1.64 -2.89 -0.33; O -1.38 -3.08 0.63; O -1.43 2.87 1.32; O -3.29 -0.93 0.66", "trapped_electrons'_Kohn–Sham_level_eV": {"r²SCAN": -0.56, "HSE06": -1.08, "DD-PBE0": -1.76, "HISS": -1.58, "HSE06, relaxed": -1.14}, "formation_energy_eV": {"r²SCAN": 2.99, "HSE06": 2.78, "DD-PBE0": 2.81, "HISS": 3.25, "HSE06, relaxed": 2.77}}], "level_(+2/0)_from_the_conduction_edge_eV": {"r²SCAN": 0.16, "HSE06": 0.05, "DD-PBE0": -0.27, "HISS": -0.24}, "that_level_with_the_lower_forms_one_hop_away_eV": {"r²SCAN": 0.45, "HSE06": 0.38, "DD-PBE0": 0.06, "HISS": 0.16}, "stable_charge_at_the_conduction_edge,_before_any_hop": {"r²SCAN": "+2", "HSE06": "+2", "DD-PBE0": "0", "HISS": "0"}, "those_methods_agree_on_it": false, "notes": ["At charge +2, relaxing in HSE06 led to another structure, with a move of 1.0 Å, so that has no value.", "At charge +2, it settled further once its search was pooled with another in this cell.", "At charge +2, the film doesn't go back once the defect is undone, but in r²SCAN stays 0.14 eV over where it began.", "In DD-PBE0 and HISS, the other charge is the stable one after that hop."], "note_on_the_runs": "A run of rough relaxations has up to four, with the time of all and the steps of the longest.", "run_times": ["rough r²SCAN relaxations of a search, in our DFT code, 16 runs (179 to 180 atoms): 77 to 363 s each on 8 vCPUs (AMD EPYC, Intel Xeon).", "relaxations with a learned potential, and not DFT, 2 runs (179 atoms): 7 to 9 s each on one shared H100.", "rough r²SCAN relaxations of a search, in our DFT code, 17 runs (179 to 180 atoms): 104 to 2,924 s each on 4 vCPUs (AMD EPYC, AMD EPYC 9755, Intel Xeon).", "r²SCAN relaxation and single point, in our DFT code, 3 runs (179 to 180 atoms): 278 to 395 s each on 8 vCPUs (AMD EPYC 9755, Intel Xeon).", "single points in HSE06, DD-PBE0, HISS, with the search for lower states, in our DFT code, 2 runs (179 atoms): 48 to 76 s each on one H100.", "HSE06 relaxation and single point, in our DFT code, 2 runs (179 atoms): 24 to 28 s each on one H100.", "the molecule O₂ in each method, in our DFT code (2 atoms): 43 s on one H200.", "r²SCAN force constants by finite differences, in our DFT code (180 atoms): 483 s on 8 vCPUs (Intel Xeon).", "rough r²SCAN relaxations of a search, in our DFT code (180 atoms): 9 s on one H200.", "r²SCAN relaxation and single point, in our DFT code (180 atoms): 24 s on one H200.", "single points in HSE06, DD-PBE0, HISS, with the search for lower states, in our DFT code (180 atoms): 54 s on one H200.", "HSE06 relaxation and single point, in our DFT code (180 atoms): 24 s on one H200.", "single points in r²SCAN, HSE06, DD-PBE0, HISS, with the search for lower states, in our DFT code (180 atoms): 154 s on one H200.", "single points in HSE06, with the search for lower states, in our DFT code (180 atoms): 47 s on one H200."]}